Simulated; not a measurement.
{"formula": "Cs2AgMgF6", "space_group": "P4/mmm", "property": "Bader charges", "method": {"name": "r²SCAN, with Bader's analysis of the density", "program": "our DFT code", "known_error": "In our tests on over 100 crystals, our DFT code's and VASP's mean charges of an element differed by 0.01 e in the median, and by about 0.3 e at most, in perchlorates, where our DFT code's match a calculation with all the electrons."}, "notes": ["Sites are numbered by element in the order of the structure's list, and are given only where an element's atoms differ by 0.05 e or more.", "A Bader charge is not an oxidation state: in a salt it's usually smaller, and in an alloy it also counts how the atoms share the space.", "Our own script averages the atoms' charges, and gives any maximum of the density on a bond between two like atoms of a non-metal or metalloid to those atoms.", "The remaining notes are on the crystal's structure and ground state.", "r²SCAN can choose the wrong magnetic order, or give one to a crystal that really has none."], "caution": "The crystal's structure or ground state is in some doubt; see the notes after the results.", "structure": {"cell": {"a": 4.227, "c": 9.037}, "sites": [["Cs", "2g", 0, 0, 0.2607], ["Ag", "1c", 0.5, 0.5, 0], ["Mg", "1d", 0.5, 0.5, 0.5], ["F", "2e", 0, 0.5, 0.5], ["F", "2f", 0, 0.5, 0], ["F", "2h", 0.5, 0.5, 0.2795]], "relaxed_in": "r²SCAN", "starting_structure": "a calculated one, made by putting other elements into a structure from the Materials Project or the Crystallography Open Database and relaxing it with the learned potential PET-OMat"}, "values": {"mean_charges_e": {"Cs": 0.91, "Ag": 1.26, "Mg": 1.8, "F": -0.81}, "charges_of_unlike_sites_e": {"F1": -0.9, "F2": -0.67, "F3": -0.87}, "mean_basin_volumes_Å3": {"Cs": 29.1, "Ag": 14.8, "Mg": 4.8, "F": 14.0}}, "ground_state": {"method": "r²SCAN", "program": "our DFT code", "energy_above_hull_meV_per_atom": 33, "magnetic_order": "antiferromagnetic"}, "notes_on_the_results": {"notes": ["The remaining notes are on the crystal's structure and ground state.", "Without a U, the gap in r²SCAN of a compound with moments on an open d shell can be several times too narrow."]}, "run_times": {"this_property": ["Our DFT code, r²SCAN single point with Bader charges (20 atoms, 288 k-points, spin-polarised): 62 s on 16 vCPUs (Intel Xeon)."]}}